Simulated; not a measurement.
{"material": "amorphous B₀.₇Dy₀.₃O₁.₅ on Si", "family": "amorphous insulators on silicon, germanium and other cubic channels", "design": {"channel": "Si", "host": "B", "guest": "Dy", "share": 0.3, "nitrogen": 0}, "what": "one cell of amorphous B₀.₇Dy₀.₃O₁.₅", "formula": "Dy15B35O75", "method": "Quenched from the melt with the learned potential PET-MAD, which also gave the vibrations, and relaxed with its cell in r²SCAN (our DFT code). The gap with vibrations is from one snapshot, so its difference from the gap at rest is noisy. A gap is at Γ. It passes over one filled level for every 20 anions, and up to as many empty ones that are spread over fewer than ten atoms. The optical permittivity is from r²SCAN in VASP.", "check_against_measurements": {"summary": "This method failed its check, against internal photoemission from one group on 12 channels and photoemission from seven groups on silicon. Between channels, a change in the insulator's conduction edge over the channel's valence edge was 0.68 eV off (root mean square), where 0.5 was allowed and predicting no change gives 0.70. A change of insulator was 0.69 eV off for electrons, against 0.64, and 0.87 for holes, against 0.92. Without silica, both were about twice as far off as predicting no change. Against internal photoemission, the conduction edges of insulators other than silica lay 0.5 eV too low on silicon, on average, and 0.5 eV too high on germanium. Barriers for holes were 0.7 eV too high on average, and Al₂O₃'s and HfO₂'s on silicon 0.9 to 2.3 eV too high. Nine of the alloy channels weren't compared, SiGe among them. The channel's gap, which the barrier for electrons subtracts, is unchecked, as are the density, the permittivity and the bonds.", "properties": {}}, "known_limit": "Where our DFT code holds a lanthanide's 4f shell in the core, it uses pslibrary's PAW files with an added f projector. That projector was set by agreement with VASP, so a repeat in VASP isn't wholly independent.", "caveats": ["The learned potential treated Dy as Y. DFT has Dy with its 4f shell in the core, so the edges leave out any 4f levels.", "By our own rule, a cell is partly crystallised if its cations' strongest Bragg peak is over half a perfect crystal's. Glassy ones have 0.15 to 0.4 of it, and some lie between.", "The hybrid's gaps of these glasses can miss those of real films by about 2 eV either way. Silica's is 9.9 eV against a measured 8.9 (Afanas'ev and Stesmans, 2000)."], "quench_ps": 14.4, "partly_crystallised": false, "density_g_cm3": 4.093, "optical_permittivity_zz": 2.641, "gap_ev": {"r2scan": 5.239, "hse06": 6.348, "dielectric_dependent_pbe0": 8.336, "dielectric_dependent_pbe0_with_vibrations": 7.896}, "cations": {"B": {"anions_around": 2.943, "median_bond_angstrom": 1.37}, "Dy": {"anions_around": 6.8, "median_bond_angstrom": 2.329}}, "largest_force_left_ev_angstrom": 0.045, "structure_from_learned_potential": {"lattice_angstrom": [[11.821, 0.0, 0.0], [0.0, 11.821, 0.0], [0.0, 0.0, 11.821]], "sites_fractional": [["Dy", 0.7979, 0.654, 0.4487], ["O", 0.2229, 0.5655, 0.2636], ["O", 0.0755, 0.4069, 0.3452], ["O", 0.3714, 0.0615, 0.1476], ["O", 0.7016, 0.1782, 0.8591], ["O", 0.7515, 0.2407, 0.6722], ["O", 0.893, 0.9832, 0.6255], ["Dy", 0.6667, 0.6328, 0.7881], ["O", 0.5176, 0.0409, 0.0164], ["O", 0.786, 0.5404, 0.1133], ["O", 0.8434, 0.9931, 0.3241], ["O", 0.4584, 0.2256, 0.4812], ["O", 0.9124, 0.3415, 0.6109], ["O", 0.2336, 0.2832, 0.3746], ["B", 0.9002, 0.0537, 0.7169], ["O", 0.1604, 0.7123, 0.0714], ["B", 0.4, 0.5597, 0.7194], ["B", 0.2107, 0.2612, 0.4878], ["Dy", 0.7936, 0.7426, 0.0966], ["Dy", 0.4998, 0.5903, 0.4864], ["O", 0.0494, 0.4574, 0.1103], ["B", 0.7761, 0.4946, 0.2156], ["Dy", 0.0314, 0.5845, 0.2531], ["B", 0.5822, 0.838, 0.1462], ["B", 0.8893, 0.0336, 0.222], ["Dy", 0.3976, 0.1895, 0.2776], ["B", 0.8754, 0.8666, 0.6339], ["O", 0.2112, 0.3901, 0.0038], ["O", 0.4182, 0.0776, 0.6153], ["B", 0.456, 0.9957, 0.1043], ["B", 0.0361, 0.1478, 0.461], ["B", 0.8788, 0.5916, 0.7064], ["O", 0.4783, 0.889, 0.1481], ["O", 0.8894, 0.8051, 0.5389], ["Dy", 0.7093, 0.0439, 0.0161], ["Dy", 0.5644, 0.3812, 0.0945], ["B", 0.0345, 0.5908, 0.5635], ["O", 0.5195, 0.5548, 0.0619], ["O", 0.3915, 0.8584, 0.7131], ["O", 0.5968, 0.4743, 0.8333], ["B", 0.1465, 0.3939, 0.0974], ["O", 0.1456, 0.9052, 0.1065], ["B", 0.4124, 0.1181, 0.5053], ["O", 0.3526, 0.0622, 0.4288], ["Dy", 0.9139, 0.4897, 0.9654], ["O", 0.8761, 0.0116, 0.8225], ["B", 0.6628, 0.2116, 0.3511], ["O", 0.0438, 0.2043, 0.9096], ["O", 0.8353, 0.0829, 0.1402], ["O", 0.2863, 0.5799, 0.6842], ["B", 0.0711, 0.667, 0.011], ["B", 0.6788, 0.4189, 0.3653], ["O", 0.8514, 0.5863, 0.8187], ["B", 0.5835, 0.6457, 0.0583], ["B", 0.0751, 0.2957, 0.8438], ["O", 0.1469, 0.6158, 0.544], ["O", 0.0492, 0.0318, 0.467], ["O", 0.971, 0.5678, 0.47], ["O", 0.5001, 0.8834, 0.4682], ["B", 0.7384, 0.0062, 0.3777], ["O", 0.1172, 0.2091, 0.5265], ["O", 0.7167, 0.3104, 0.3949], ["B", 0.8445, 0.8973, 0.8381], ["B", 0.1373, 0.7963, 0.1497], ["O", 0.5922, 0.8127, 0.7675], ["O", 0.1811, 0.3239, 0.19], ["O", 0.8782, 0.7287, 0.292], ["O", 0.9341, 0.1627, 0.7012], ["B", 0.326, 0.5611, 0.2872], ["B", 0.684, 0.1853, 0.7448], ["O", 0.6793, 0.2369, 0.0417], ["O", 0.9643, 0.6725, 0.06], ["O", 0.2215, 0.1096, 0.9151], ["O", 0.0861, 0.6084, 0.9156], ["O", 0.6271, 0.7299, 0.4667], ["Dy", 0.9161, 0.3699, 0.4349], ["O", 0.416, 0.2914, 0.1345], ["O", 0.4277, 0.5528, 0.3166], ["B", 0.2541, 0.6316, 0.5812], ["O", 0.3955, 0.4819, 0.8075], ["B", 0.482, 0.1196, 0.7097], ["O", 0.0231, 0.3959, 0.8509], ["O", 0.4916, 0.6099, 0.6777], ["Dy", 0.335, 0.883, 0.5334], ["O", 0.3314, 0.69, 0.5204], ["O", 0.2915, 0.2835, 0.569], ["O", 0.0795, 0.0895, 0.0624], ["Dy", 0.9858, 0.8607, 0.3713], ["O", 0.4779, 0.3402, 0.9238], ["B", 0.4014, 0.3189, 0.5289], ["O", 0.5924, 0.7205, 0.1566], ["O", 0.4368, 0.4217, 0.5329], ["B", 0.1553, 0.3422, 0.2998], ["O", 0.1872, 0.0004, 0.6196], ["O", 0.7978, 0.3526, 0.9239], ["B", 0.8679, 0.2538, 0.6633], ["O", 0.848, 0.8268, 0.7426], ["O", 0.6953, 0.9076, 0.4154], ["O", 0.5798, 0.2207, 0.2763], ["O", 0.1717, 0.2974, 0.7778], ["O", 0.148, 0.8654, 0.4808], ["O", 0.6724, 0.4432, 0.2483], ["O", 0.9605, 0.1967, 0.3975], ["O", 0.6571, 0.6796, 0.9742], ["B", 0.492, 0.8335, 0.7398], ["B", 0.4965, 0.4307, 0.8565], ["O", 0.4158, 0.1483, 0.7963], ["B", 0.1181, 0.1316, 0.9612], ["B", 0.603, 0.8428, 0.4515], ["O", 0.1037, 0.7714, 0.2552], ["B", 0.7305, 0.2672, 0.9426], ["O", 0.7898, 0.6048, 0.6334], ["O", 0.8563, 0.4941, 0.2985], ["O", 0.6659, 0.5013, 0.4407], ["Dy", 0.1937, 0.4814, 0.8445], ["O", 0.6802, 0.8973, 0.1352], ["O", 0.6966, 0.1106, 0.3976], ["Dy", 0.2414, 0.1409, 0.7242], ["Dy", 0.3851, 0.1886, 0.9866], ["B", 0.0786, 0.9956, 0.126], ["O", 0.8091, 0.8716, 0.9425], ["O", 0.0013, 0.9899, 0.2165], ["B", 0.1273, 0.9674, 0.5285], ["O", 0.9926, 0.5904, 0.6716], ["O", 0.5944, 0.1276, 0.6961]]}, "structure_after_r2scan": {"lattice_angstrom": [[12.01, 0.092, 0.102], [0.092, 11.693, -0.022], [0.102, -0.022, 11.603]], "sites_fractional": [["Dy", 0.8041, 0.6562, 0.45], ["O", 0.2304, 0.5601, 0.2465], ["O", 0.085, 0.402, 0.3456], ["O", 0.3774, 0.0638, 0.1452], ["O", 0.6844, 0.2097, 0.8622], ["O", 0.72, 0.3027, 0.6816], ["O", 0.8461, 0.9891, 0.6174], ["Dy", 0.6705, 0.6159, 0.7912], ["O", 0.5291, 0.0591, 0.0165], ["O", 0.8007, 0.5468, 0.1136], ["O", 0.84, 0.9955, 0.3284], ["O", 0.4611, 0.2146, 0.486], ["O", 0.9007, 0.3542, 0.6139], ["O", 0.2313, 0.2649, 0.3745], ["B", 0.8443, 0.062, 0.7103], ["O", 0.1663, 0.7342, 0.0482], ["B", 0.4026, 0.5514, 0.7228], ["B", 0.2146, 0.2506, 0.4923], ["Dy", 0.8076, 0.7469, 0.095], ["Dy", 0.5045, 0.5849, 0.4828], ["O", 0.0617, 0.4475, 0.1048], ["B", 0.787, 0.497, 0.2151], ["Dy", 0.0387, 0.5817, 0.2502], ["B", 0.596, 0.8469, 0.1402], ["B", 0.8805, 0.0425, 0.2249], ["Dy", 0.4044, 0.1784, 0.2883], ["B", 0.8695, 0.8729, 0.6291], ["O", 0.2152, 0.3542, 0.9996], ["O", 0.4165, 0.0773, 0.6325], ["B", 0.4672, 0.0045, 0.098], ["B", 0.042, 0.1385, 0.477], ["B", 0.8853, 0.5987, 0.7093], ["O", 0.4916, 0.8952, 0.1385], ["O", 0.8948, 0.8102, 0.5336], ["Dy", 0.7137, 0.0649, 0.0106], ["Dy", 0.5537, 0.3811, 0.1218], ["B", 0.0403, 0.5887, 0.563], ["O", 0.5353, 0.5583, 0.0708], ["O", 0.402, 0.8446, 0.707], ["O", 0.5943, 0.4593, 0.8378], ["B", 0.147, 0.3696, 0.0947], ["O", 0.1455, 0.9235, 0.1063], ["B", 0.4119, 0.1105, 0.5181], ["O", 0.3511, 0.0537, 0.4435], ["Dy", 0.9249, 0.4914, 0.9658], ["O", 0.8236, 0.0171, 0.8199], ["B", 0.6632, 0.2144, 0.3483], ["O", 0.0484, 0.1721, 0.8528], ["O", 0.8252, 0.1008, 0.1498], ["O", 0.2911, 0.566, 0.6841], ["B", 0.0823, 0.6692, 0.0049], ["B", 0.6912, 0.4175, 0.3673], ["O", 0.8576, 0.5914, 0.8236], ["B", 0.5989, 0.6484, 0.0626], ["B", 0.0762, 0.2841, 0.8198], ["O", 0.1531, 0.6023, 0.5443], ["O", 0.0422, 0.0213, 0.4916], ["O", 0.9783, 0.5686, 0.4676], ["O", 0.4969, 0.8709, 0.4537], ["B", 0.733, 0.0033, 0.3779], ["O", 0.1269, 0.1947, 0.5397], ["O", 0.728, 0.3052, 0.3912], ["B", 0.846, 0.8983, 0.839], ["B", 0.1402, 0.8085, 0.1381], ["O", 0.5991, 0.7977, 0.7627], ["O", 0.1701, 0.2947, 0.1873], ["O", 0.8847, 0.7307, 0.2891], ["O", 0.8698, 0.172, 0.6951], ["B", 0.3296, 0.5528, 0.2767], ["B", 0.6596, 0.2326, 0.7505], ["O", 0.6841, 0.2602, 0.0515], ["O", 0.9812, 0.6662, 0.0647], ["O", 0.2177, 0.1015, 0.9227], ["O", 0.0977, 0.6008, 0.9125], ["O", 0.6312, 0.7237, 0.4717], ["Dy", 0.9244, 0.3683, 0.4348], ["O", 0.3986, 0.3007, 0.1608], ["O", 0.4287, 0.543, 0.3113], ["B", 0.2585, 0.6175, 0.5799], ["O", 0.3963, 0.4811, 0.8194], ["B", 0.4707, 0.1408, 0.722], ["O", 0.0281, 0.3805, 0.8566], ["O", 0.4933, 0.5988, 0.6781], ["Dy", 0.3354, 0.8699, 0.5303], ["O", 0.3338, 0.6769, 0.5173], ["O", 0.2951, 0.2818, 0.5674], ["O", 0.0483, 0.0881, 0.0379], ["Dy", 0.9884, 0.8639, 0.3659], ["O", 0.4701, 0.3475, 0.9503], ["B", 0.404, 0.3131, 0.5277], ["O", 0.6092, 0.7288, 0.1587], ["O", 0.4409, 0.4159, 0.5277], ["B", 0.1553, 0.3245, 0.2998], ["O", 0.1901, 0.9776, 0.6288], ["O", 0.8037, 0.3658, 0.9232], ["B", 0.8325, 0.2811, 0.6649], ["O", 0.8705, 0.8314, 0.7419], ["O", 0.6929, 0.9023, 0.4142], ["O", 0.579, 0.2382, 0.2779], ["O", 0.1729, 0.2978, 0.7562], ["O", 0.1524, 0.8589, 0.471], ["O", 0.6853, 0.448, 0.2497], ["O", 0.9749, 0.1926, 0.4075], ["O", 0.6702, 0.6786, 0.9735], ["B", 0.5005, 0.8189, 0.7342], ["B", 0.4938, 0.4284, 0.8717], ["O", 0.4011, 0.167, 0.8088], ["B", 0.1075, 0.1184, 0.9411], ["B", 0.6023, 0.8351, 0.4476], ["O", 0.1052, 0.7723, 0.242], ["B", 0.7272, 0.2913, 0.9466], ["O", 0.7974, 0.6117, 0.6368], ["O", 0.8662, 0.4929, 0.2987], ["O", 0.6758, 0.4975, 0.4472], ["Dy", 0.1989, 0.4671, 0.8437], ["O", 0.6905, 0.9071, 0.1248], ["O", 0.6804, 0.1057, 0.3897], ["Dy", 0.2367, 0.1267, 0.7307], ["Dy", 0.3601, 0.2075, 0.0025], ["B", 0.0648, 0.0041, 0.1166], ["O", 0.8407, 0.8666, 0.9484], ["O", 0.9911, 0.997, 0.2109], ["B", 0.1287, 0.9525, 0.536], ["O", 0.9974, 0.594, 0.6728], ["O", 0.5761, 0.1712, 0.6995]]}, "run_times": ["r²SCAN and HSE06 on the channel's crystal in our DFT code (8 atoms): 26 s on 16 vCPUs (Intel Xeon).", "melt, quench and vibrations of the glass with PET-MAD, 6 runs (125 atoms): 1,876 to 4,051 s each on 4 vCPUs (AMD EPYC, Intel Xeon).", "r²SCAN relaxation of the glass in our DFT code, 6 runs (125 atoms): 214 to 1,326 s each on 16 vCPUs (AMD EPYC, Intel Xeon).", "levels of the glass in our DFT code, once with HSE06 and twice with dielectric-dependent PBE0, 6 runs (125 atoms): 291 to 507 s each on 16 vCPUs (AMD EPYC, Intel Xeon).", "melt and quench of the insulator on the channel with PET-MAD, 10 runs (229 atoms): 967 to 2,724 s each on 16 vCPUs (AMD EPYC, Intel Xeon).", "r²SCAN relaxation of the stack in our DFT code, 10 runs (229 atoms): 106 to 432 s each on 16 vCPUs (AMD EPYC, Intel Xeon)."]}